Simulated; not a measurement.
{"formula": "La2GeSe", "space_group": "P4/mmm", "property": "band gap", "method": {"name": "HSE06, without phonons or spin–orbit coupling", "program": "dft", "known_error": "In our tests HSE06 closed several narrow gaps, of up to 0.3 eV, and an optical one of 0.75 eV. A zero can also be false where the real crystal has a lower symmetry."}, "notes": ["The calculation keeps the crystal's symmetry, so it could miss a gap that needs orbitals or charges to order, or atoms to pair."], "values": {"band_gap_eV": 0.0}, "structure": {"cell": {"a": 4.365, "c": 6.151}, "sites": [["La", "1a", 0, 0, 0], ["La", "1d", 0.5, 0.5, 0.5], ["Ge", "1b", 0, 0, 0.5], ["Se", "1c", 0.5, 0.5, 0]], "relaxed_in": "r²SCAN+rVV10", "starting_structure": "a calculated one, made by putting other elements into a structure from the Materials Project or the Crystallography Open Database and relaxing it with the learned potential PET-OMat"}, "ground_state": {"method": "r²SCAN+rVV10", "program": "dft", "energy_above_hull_meV_per_atom": 0, "band_gap_eV": 0.0, "magnetic_order": "none"}, "run_times": {"this_property": ["HSE06 single point with band energies (4 atoms, 108 k-points, bands at 7 k-points): 38 s on 16 vCPUs (Intel Xeon)."]}}